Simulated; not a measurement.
{"formula": "Na2HoMoO4(PO4)", "space_group": "Ibca", "property": "lattice thermal conductivity", "of": {"temperature_K": 600}, "method": {"name": "the phonons' Boltzmann equation by relaxation times, with three-phonon and isotope scattering, and wave-like tunnelling between branches, on forces from r²SCAN", "program": "Our DFT code and phono3py 4.13, with our own scripts for the force constants", "known_error": "In our tests near 300 K, some in PBEsol, crystals that were too anharmonic for this method or had imaginary modes came out at 0.3 to 4 times the measured value."}, "notes": ["The crystal is taken as perfectly ordered, and any mixing of its elements on one kind of site, as in a solid solution, would usually lower the conductivity, and greatly if their masses differ widely.", "The 4f levels that are held in the core, which scatter phonons in a real crystal, are left out.", "Wavevectors q are in the reciprocal axes of the conventional cell.", "Our tests of these vibrations against measurement had no crystal with a partly filled 4f shell in the core.", "The remaining notes are on the crystal's structure and ground state.", "Ho is calculated as trivalent, with its 4f electrons held in the core, so their moment and levels are left out. Its PAW file is pslibrary's, regenerated with an added f projector that was set by agreement with VASP.", "The gap in r²SCAN is usually too narrow, but the 4f levels that are left out, above all Pr's and Tb's, can really lie inside a wide gap, and make the real one narrower still."], "caution": "Some of these results are doubtful; see the notes after them.", "values": {"conductivity_W_per_m_K": null}, "structure": {"cell": {"a": 6.847, "b": 12.029, "c": 17.937}, "sites": [["Na", "16f", 0.0086, 0.0544, 0.1538], ["Ho", "8d", 0.25, 0.3207, 0], ["Mo", "8e", 0, 0.25, 0.3222], ["P", "8d", 0.25, 0.0679, 0], ["O", "16f", 0.0375, 0.1297, 0.7687], ["O", "16f", 0.0743, 0.1477, 0.0073], ["O", "16f", 0.2108, 0.228, 0.3788], ["O", "16f", 0.2391, 0.0082, 0.5685]], "relaxed_in": "r²SCAN", "starting_structure": "a calculated one from the Materials Project"}, "ground_state": {"method": "r²SCAN", "program": "our DFT code", "energy_above_hull_meV_per_atom": 21, "magnetic_order_without_4f_moments": "none"}, "notes_on_the_results": {"notes": ["The conductivity isn't settled, since the fitted force constants give imaginary phonons, among them one of 18i cm⁻¹ at the zone-boundary point q = (0, 0, 1) (in the Brillouin zone of Ibca), with 41% of its kinetic energy on Na, 25% on Mo and 21% on O, so the crystal may be unstable at 0 K in this method, though the error from the fit or the k-points can be as large in a soft mode.", "With the imaginary modes simply left out, phono3py gives 0.91 W/(m K) at 600 K, as a mean over directions, with principal values from 0.89 to 0.95. That is by relaxation times and tunnelling, and without four-phonon scattering. It may be far off, and counts as no value. In our test in DFT, five real crystals with modes of up to 110i cm⁻¹ came out at 0.3 to 1.9 times their measured conductivities.", "Its harmonic spectrum, by frozen waves, leaves it unsettled whether any mode is imaginary. The lowest came out at 9i cm⁻¹ at q = (1/3, 0, 1)."]}, "run_times": {"this_property": ["Drawing of randomly displaced supercells: 3 s on 4 vCPUs (AMD EPYC).", "Our DFT code, r²SCAN single point, 40 runs: from 17 s (156 atoms, 1 k-point) to 3.2 min (260 atoms, 4 k-points) on 16 vCPUs, summing to 41 min.", "Our DFT code, r²SCAN DFPT permittivity and Born charges with their ground state (52 atoms, 16 k-points): 9.8 min on 16 vCPUs (Intel Xeon 6975P-C).", "phono3py, harmonic phonons, after a fit of force constants to given forces (52 atoms, 90 q-points): 3.8 min on 16 vCPUs (Intel Xeon).", "phono3py, phonon Boltzmann transport by relaxation times with three-phonon scattering, after a fit of force constants to given forces (52 atoms, 90 q-points): 10 min on 16 vCPUs (AMD EPYC).", "Together these used 17 vCPU-hours."]}}